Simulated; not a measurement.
{"title": "the dangling bond of (*Si)₂(*SiF)Si• taking F from PF₅, on Si(100)-(2×1), with one F on each dimer atom", "sort": "a dangling bond's halogenation", "process": "chemical etching, by neutral molecules or atoms in a vacuum, with no ions, light or solvent", "equation": "(*Si)₂(*SiF)Si• + PF₅(g) → (*Si)₂(*SiF)SiF + PF₄(g)", "notation": "A star marks an atom that is bound to the rest of the solid, a dot a dangling bond, and (g) one molecule or atom in the gas.", "surface": "Si(100)-(2×1), with one F on each dimer atom. On the reacting Si atom, F was taken off, which leaves a dangling bond.", "molecules": ["PF₅, phosphorus pentafluoride"], "series": [{"series": "A dangling bond takes a halogen from a molecule (the surface: Si(100)-(2×1), with one F on each dimer atom; the site: 1; the atom's end groups: none; the atom's bonds to the solid: 3)", "what_changes": "the etchant", "here": "PF₅"}, {"series": "A dangling bond takes a halogen from a molecule (the etchant: PF₅; the atom's end groups: none; the atom's bonds to the solid: 3)", "what_changes": "the surface and its site", "here": "Si(100)-(2×1), with one F on each dimer atom; site 1; (*Si)₂(*SiF)Si"}], "method": {"slab": "The slab was cut from the bulk crystal, with 7 atomic layers and an H-capped back. The lowest 2 layers and their H are held. For this record DFT relaxed all but the 32 held atoms of the slab's 79 (Si₅₆H₁₆F₇), in a periodic cell of 10.87 by 10.87 Å at 90° (1.18 nm²) that is 27.5 Å high.", "dft": "Plane-wave PAW DFT, with a cutoff of 570 eV (around which the plane waves fade out), a 2×2 mesh of k-points shifted from Γ by 0.5 and 0.5 of a step, Gaussian smearing of 0.01 eV and a dipole correction. Each gas is one molecule in a box, at the same cutoff. Structures were converged on r²SCAN+rVV10's own forces, to 0.03 eV/Å unless a doubt says otherwise, by our optimiser, in which a learned potential only chooses the next point. Each energy is then a single point with a search for lower electronic states, magnetic ones included. The values in HSE06-D3(BJ), rev-vdW-DF2 and RPBE are such single points on r²SCAN+rVV10's structures, and not those methods' own minima or saddles. RPBE has no dispersion term, so can put a state that dispersion binds, as it does a large adsorbed molecule, far too high.", "search": "Paths were searched with the potential PET-MAD (PET-MAD-S 1.6, learned from r²SCAN without spin), with D3(BJ) added. From 1 choice of reacting atoms it relaxed 112 poses with the bonds half made, tried to climb from 16 of them to saddles, and drove the bonds from 10 other starts, and found 22 paths, repeats included. 3 of the lowest paths were then tried in DFT. The record gives one that runs downhill from the gas if there is one, and otherwise the lowest, preferring those without side reactions. Each saddle has a negative curvature in DFT, and was followed down on both sides. A lower path, or another reaction altogether, may exist. Any barrier between the gas and the path's start wasn't searched for in DFT. Beside those counts, a second search from 40 new starts, with another learned potential, offered DFT one further path. The path that is given came from it. The lowest product was also sought by a second search, from new starts.", "clusters": "A value “on a cluster” is the slab's in HSE06-D3(BJ), plus the named method's less HSE06-D3(BJ)'s on H9F5PSi4, which is cut from each structure around the reacting atoms, with H on its 9 cut bonds. A gas is its own cluster. Those runs are the DFT code's, all-electron and scalar-relativistic, with the functionals in x2c-TZVPPall with added diffuse functions, and with no counterpoise correction. CCSD(T) is on restricted Hartree–Fock orbitals, with a frozen core and frozen natural orbitals, in x2c-TZVPPall, and MP2 adds the step to x2c-QZVPPall with diffuse functions, without extrapolating. Whatever the cluster leaves out, such as most of a molecule's binding by dispersion, stays the hybrid's. As a test of the cut, the change from r²SCAN+rVV10 to HSE06-D3(BJ) in the reaction energy differs by 0.07 eV between cluster and slab, or 53% of that value.", "zero_point_terms": "They are harmonic, from the vibrations of 10 atoms at and around the reacting bonds, with all the others held.", "warnings": "The optimiser's points go through the program's interface for dynamics, which can warn of a trajectory's energy whenever the search jumps to an unrelated structure. A real change of electronic state at a given structure shows against its single point, and is then listed as a doubt."}, "known_errors": ["For five abstractions of H from silanes and germane by H or Br atoms in the gas, whose measured activation energies are 0.03 to 0.22 eV, r²SCAN+rVV10 and HSE06-D3(BJ) gave no barrier, and CCSD(T) on r²SCAN+rVV10's paths was 67% too low, so all missed our mark.", "In a random 44 steps with a whole barrier, a harder search from another seed moved that by a mean 0.04 eV (3%), and lowered no highest saddle by over 0.05 eV, but in two it found only a barrier 0.3 or 0.5 eV (5 or 48%) higher. Of eight with a partial or stray path, it lowered one by 1.05 eV (75% of those barriers' mean). Of 11 with no barrier, it gave a saddle in one. ", "Energies are electronic ones, extrapolated to no smearing, with no zero-point, thermal or entropy terms and no spin–orbit coupling. They hold for this slab and coverage, and the slab's size wasn't varied for this case."], "doubts": ["Semilocal DFT spreads an unpaired electron too widely, which usually lowers a radical's barriers, and can remove them.", "Some of these results are doubtful; see the notes after them."], "reacting_bonds": {"mechanism_searched": "The reacting Si atom takes F from the molecule, whose rest leaves as a radical.", "site_and_mechanism": "directly", "bonds_to_form": ["Si49–F81"], "bonds_to_break": ["F81–P80"]}, "outcome": "One saddle was found on the path.", "values": [{"quantity": "barrier", "definition": "The energy of the saddle less that of the path's start.", "eV": {"r²SCAN+rVV10": 0.66, "CCSD(T) on a cluster": null, "HSE06-D3(BJ)": 0.78, "rev-vdW-DF2": 0.57, "RPBE": 0.83, "ωB97M-V on a cluster": null}, "agreement": "The slab's 3 methods with dispersion span 0.21 eV, or 32% of r²SCAN+rVV10's value.", "zero_point_term_to_add_eV": {"r²SCAN+rVV10": 0.0}}, {"quantity": "saddle's energy from the gas", "definition": "The energy of the saddle less that of the reactants apart. It's negative where the saddle lies below the gas's level.", "eV": {"r²SCAN+rVV10": 0.32, "CCSD(T) on a cluster": null, "HSE06-D3(BJ)": 0.48, "rev-vdW-DF2": 0.32, "RPBE": 1.09, "ωB97M-V on a cluster": null}, "agreement": "The slab's 3 methods with dispersion agree on the sign, and span 0.16 eV, or 50% of r²SCAN+rVV10's value. RPBE, without dispersion, has the same sign as r²SCAN+rVV10.", "zero_point_term_to_add_eV": {"r²SCAN+rVV10": 0.01}}, {"quantity": "reverse barrier", "definition": "The energy of the saddle less that of the path's end.", "eV": {"r²SCAN+rVV10": 0.03, "CCSD(T) on a cluster": null, "HSE06-D3(BJ)": 0.02, "rev-vdW-DF2": -0.01, "RPBE": -0.02, "ωB97M-V on a cluster": null}, "agreement": "The slab's 3 methods with dispersion lie on both sides of zero, and span 0.04 eV.", "zero_point_term_to_add_eV": {"r²SCAN+rVV10": -0.02}}, {"quantity": "largest rise", "definition": "Each method's own largest rise from one state to a later one, between the reactants and the products, among the states that it calculated. In r²SCAN+rVV10 it's from the path's start to the saddle.", "eV": {"r²SCAN+rVV10": 0.66, "CCSD(T) on a cluster": null, "HSE06-D3(BJ)": 0.78, "rev-vdW-DF2": 0.59, "RPBE": 1.11, "ωB97M-V on a cluster": null}, "agreement": "The slab's 3 methods with dispersion span 0.19 eV, or 29% of r²SCAN+rVV10's value.", "zero_point_term_to_add_eV": {"r²SCAN+rVV10": 0.0}}, {"quantity": "adsorption energy", "definition": "The energy of the path's start less that of the reactants apart. It's negative where the gas binds, before it reacts. Only places near the reacting sites were searched.", "eV": {"r²SCAN+rVV10": -0.34, "CCSD(T) on a cluster": -0.26, "HSE06-D3(BJ)": -0.3, "rev-vdW-DF2": -0.25, "RPBE": 0.25, "ωB97M-V on a cluster": -0.28}, "agreement": "The slab's 3 methods with dispersion agree on the sign, and span 0.09 eV, or 26% of r²SCAN+rVV10's value. RPBE, without dispersion, has the opposite sign to r²SCAN+rVV10.", "zero_point_term_to_add_eV": {"r²SCAN+rVV10": 0.02}}, {"quantity": "reaction energy", "definition": "The energy of the products apart less that of the reactants apart. It's negative where the step releases energy. The surface after was relaxed from this path's end, and may not be in its lowest form.", "eV": {"r²SCAN+rVV10": -0.12, "CCSD(T) on a cluster": 0.05, "HSE06-D3(BJ)": -0.05, "rev-vdW-DF2": -0.27, "RPBE": -0.35, "ωB97M-V on a cluster": -0.09}, "agreement": "The slab's 3 methods with dispersion agree on the sign, and span 0.22 eV, or 183% of r²SCAN+rVV10's value. RPBE, without dispersion, has the same sign as r²SCAN+rVV10. CCSD(T) on a cluster has the opposite sign to r²SCAN+rVV10.", "zero_point_term_to_add_eV": {"r²SCAN+rVV10": -0.06}}, {"quantity": "reaction energy before anything leaves", "definition": "The energy of the path's end less that of the reactants apart.", "eV": {"r²SCAN+rVV10": 0.29, "CCSD(T) on a cluster": null, "HSE06-D3(BJ)": 0.46, "rev-vdW-DF2": 0.34, "RPBE": 1.11, "ωB97M-V on a cluster": null}, "agreement": "The slab's 3 methods with dispersion agree on the sign, and span 0.17 eV, or 59% of r²SCAN+rVV10's value. RPBE, without dispersion, has the same sign as r²SCAN+rVV10.", "zero_point_term_to_add_eV": {"r²SCAN+rVV10": 0.03}}, {"quantity": "desorption energy of what leaves, with its change from an ion", "definition": "The energy of the products apart less that of the path's end. It includes the surface's relaxation afterwards, and no barrier to it was searched for. The molecule also has another shape at the path's end than in the gas, with one F–P–F angle of 117° against 164°. It's an ion there, with a Bader charge of +0.9, and neutral in the gas. The value includes that change, and so is no plain binding energy.", "eV": {"r²SCAN+rVV10": -0.41, "CCSD(T) on a cluster": null, "HSE06-D3(BJ)": -0.51, "rev-vdW-DF2": -0.61, "RPBE": -1.45, "ωB97M-V on a cluster": null}, "agreement": "The slab's 3 methods with dispersion agree on the sign, and span 0.20 eV, or 49% of r²SCAN+rVV10's value. RPBE, without dispersion, has the same sign as r²SCAN+rVV10.", "zero_point_term_to_add_eV": {"r²SCAN+rVV10": -0.09}}], "notes": ["A separate search over sites and conformers found no product of this equation alone that lies more than 0.05 eV below this path's.", "CCSD(T) on a cluster gave no energy for the saddle and the path's end. A closed shell or a doublet on the cluster can't stand for the slab's spin.", "ωB97M-V on a cluster gave no energy for the saddle and the path's end. A closed shell or a doublet on the cluster can't stand for the slab's spin."], "states": {"about": "All of these are r²SCAN+rVV10's, unless a key names another method. An atom's number is its place in the cell, and a bonded neighbour is any atom within about 1.3 times the sum of the covalent radii, which at a saddle can be a mere contact. Energies count from the surface before the step, with any arriving gas far away. An imaginary wavenumber is from DFT's curvature along a direction that the optimiser's model gave, so its size is a lower limit. Bader's charges are left out where their basins were doubtful, and on a slab with covalent bonds between like atoms, where their signs can mislead. Löwdin's are on another scale, and are too positive by the electrons that their orbitals miss, as their mean shows. Atoms' moments are Hirshfeld's. A slab's gap and edges are those of the whole thin slab at its k-points, surface states and underside included, so they aren't the material's own. Those points omit Γ, so they can overstate even the slab's gap, and serve only to compare states. Where a molecule has no bound empty level, its LUMO is a state of its box. The dipole is the whole cell's, and is positive where its positive end is on top.", "in_order": [{"state": "the surface before the step", "is": "a minimum", "bonded_neighbours_Å": {"Si49": "Si41 2.34, Si48 2.34, Si52 2.40"}, "loewdin_charges_e": {"Si49": 0.04, "mean of all atoms": 0.04}, "moments_muB": {"cell": 1.0, "Si49": 0.6}, "gap_eV": {"r²SCAN+rVV10": 1.1, "HSE06-D3(BJ)": 1.44}, "band_edges_from_the_vacuum_eV": {"r²SCAN+rVV10": {"highest_filled": -6.46, "lowest_empty": -5.36}, "HSE06-D3(BJ)": {"highest_filled": -6.73, "lowest_empty": -5.3}}, "dipole_e_Å": -0.89}, {"state": "the arriving gas", "is": "a molecule of PF₅", "lengths_Å": {"F81–P80": 1.54}, "bonded_neighbours_Å": {"P80": "F83 1.54, F84 1.54, F81 1.54, F85 1.58, F82 1.58", "F81": "P80 1.54"}, "loewdin_charges_e": {"P80": 2.54, "F81": -0.4, "mean of all atoms": 0.08}, "homo_lumo_gap_eV": {"r²SCAN+rVV10": 9.74, "HSE06-D3(BJ)": 10.92}}, {"state": "the path's start", "is": "a minimum", "energy_eV": -0.34, "lengths_Å": {"Si49–F81": 3.19, "F81–P80": 1.59}, "bonded_neighbours_Å": {"Si49": "Si41 2.34, Si48 2.34, Si52 2.38", "P80": "F85 1.54, F82 1.54, F83 1.56, F84 1.57, F81 1.59", "F81": "P80 1.59"}, "loewdin_charges_e": {"Si49": 0.04, "P80": 2.52, "F81": -0.45, "mean of all atoms": 0.05}, "moments_muB": {"cell": 1.0, "Si49": 0.56}, "gap_eV": {"r²SCAN+rVV10": 1.05, "HSE06-D3(BJ)": 1.39}, "dipole_e_Å": -0.81}, {"state": "the saddle", "is": "a saddle", "energy_eV": 0.32, "lengths_Å": {"Si49–F81": 1.75, "F81–P80": 2.14}, "angles_deg": {"P80–F81–Si49": 143}, "imaginary_wavenumber_per_cm": 76, "bonded_neighbours_Å": {"Si49": "F81 1.75, Si48 2.32, Si41 2.32, Si52 2.39", "P80": "F83 1.50, F85 1.50, F82 1.50, F84 1.51, F81 2.14", "F81": "Si49 1.75, P80 2.14"}, "loewdin_charges_e": {"Si49": 0.47, "P80": 2.56, "F81": -0.48, "mean of all atoms": 0.05}, "gap_eV": {"r²SCAN+rVV10": 0.0, "HSE06-D3(BJ)": 0.0}, "dipole_e_Å": 0.15}, {"state": "the path's end", "is": "a minimum", "energy_eV": 0.29, "lengths_Å": {"Si49–F81": 1.67, "F81–P80": 2.59}, "bonded_neighbours_Å": {"Si49": "F81 1.67, Si41 2.33, Si48 2.33, Si52 2.39", "P80": "F83 1.48, F85 1.49, F82 1.49, F84 1.49", "F81": "Si49 1.67"}, "loewdin_charges_e": {"Si49": 0.56, "P80": 2.59, "F81": -0.52, "mean of all atoms": 0.05}, "gap_eV": {"r²SCAN+rVV10": 0.0, "HSE06-D3(BJ)": 0.0}, "dipole_e_Å": 0.37}, {"state": "the surface after the step", "is": "a minimum", "lengths_Å": {"Si49–F81": 1.6}, "bonded_neighbours_Å": {"Si49": "F81 1.60, Si48 2.35, Si41 2.35, Si52 2.42", "F81": "Si49 1.60"}, "loewdin_charges_e": {"Si49": 0.69, "F81": -0.46, "mean of all atoms": 0.04}, "gap_eV": {"r²SCAN+rVV10": 1.42, "HSE06-D3(BJ)": 1.88}, "band_edges_from_the_vacuum_eV": {"r²SCAN+rVV10": {"highest_filled": -6.74, "lowest_empty": -5.32}, "HSE06-D3(BJ)": {"highest_filled": -7.12, "lowest_empty": -5.24}}, "dipole_e_Å": -1.01}, {"state": "the leaving gas", "is": "a molecule of PF₄", "bonded_neighbours_Å": {"P80": "F83 1.55, F84 1.55, F85 1.61, F82 1.61"}, "loewdin_charges_e": {"P80": 2.04, "mean of all atoms": 0.08}, "moments_muB": {"molecule": 1.0, "P80": 0.6, "F82": 0.17, "F85": 0.17}, "homo_lumo_gap_eV": {"r²SCAN+rVV10": 2.88, "HSE06-D3(BJ)": 3.66}}]}, "structures": {"about": "Positions in Å of the reacting groups and the atoms that hold them, with the vacuum along +z. The minima and saddles are r²SCAN+rVV10's. The slab is periodic in its plane, so two bonded atoms may be printed a cell apart.", "the path's start": "Si41 4.13 6.74 13.73; Si48 1.42 4.02 13.73; Si49 3.25 4.90 14.87; Si52 4.94 3.22 14.92; P80 0.56 5.57 17.91; F81 1.82 6.36 17.32; F82 1.50 4.45 18.39; F83 -0.02 5.49 16.47; F84 -0.69 4.81 18.46; F85 0.27 6.76 18.85", "the saddle": "Si41 4.14 6.76 13.70; Si48 1.40 3.99 13.63; Si49 3.23 4.90 14.74; Si52 4.92 3.22 14.88; P80 1.00 5.79 17.53; F81 2.72 5.31 16.36; F82 1.49 4.55 18.23; F83 0.35 5.57 16.20; F84 -0.20 6.13 18.38; F85 1.86 6.99 17.75", "the path's end": "Si41 4.14 6.75 13.71; Si48 1.42 4.01 13.65; Si49 3.23 4.90 14.81; Si52 4.93 3.22 14.89; P80 0.57 6.00 17.57; F81 2.75 5.28 16.36; F82 1.01 4.77 18.28; F83 0.22 5.65 16.17; F84 -0.66 6.44 18.28; F85 1.61 7.04 17.77"}, "notes_on_the_results": {"doubts": ["The products apart lie below the path's end, so the surface or the molecule has rearranged, and the desorption energy is no plain binding energy.", "A lower electronic state turned up at the path's start, and was relaxed there. The path itself was followed in a higher one.", "In the saddle and the path's end the total moment doesn't fit the number of electrons, since levels are partly filled over the k-points. That is no true spin state of one reacting site."]}, "run_times": ["r²SCAN+rVV10 relaxation, with the learned potential PET-MAD choosing the steps, 10 runs (79 to 85 atoms): 50 to 427 s each on 16 vCPUs (AMD EPYC, AMD EPYC 9755, Intel Xeon, Intel Xeon 6975P-C).", "r²SCAN+rVV10 single point, with a search for lower electronic states, 13 runs (79 to 85 atoms): 96 to 250 s each on 16 vCPUs (AMD EPYC, AMD EPYC 9755, Intel Xeon, Intel Xeon 6975P-C).", "search for the step's paths with the learned potential PET-MAD and D3(BJ) (85 atoms): 1,673 s on 16 vCPUs (AMD EPYC).", "starts for a second search with the learned potential PET-MAD and D3(BJ) (85 atoms): 234 s on 8 vCPUs (AMD EPYC).", "searches for saddles and their ends with a learned potential, and not DFT (85 atoms): 46 s on one shared H100.", "single points on a second search's paths with the learned potential PET-MAD and D3(BJ) (85 atoms): 40 s on 4 vCPUs (Intel Xeon).", "r²SCAN+rVV10 relaxation of a molecule in the DFT code, with the learned potential PET-MAD choosing the steps, 3 runs (5 to 6 atoms): 66 to 178 s each on 8 vCPUs (AMD EPYC 9755, Intel Xeon).", "r²SCAN+rVV10 single point of a molecule in the DFT code, with a search for lower electronic states, 3 runs (5 to 6 atoms): 60 to 93 s each on 8 vCPUs (AMD EPYC 9755, Intel Xeon).", "r²SCAN+rVV10 search for saddles and their ends in the DFT code, with the learned potential PET-MAD choosing the steps (85 atoms): 2,107 s on 16 vCPUs (AMD EPYC).", "search for the lowest product with the learned potential PET-MAD and D3(BJ) (85 atoms): 144 s on 16 vCPUs (AMD EPYC).", "first guesses at the step's saddles with the learned potential PET-MAD and D3(BJ) (85 atoms): 286 s on 16 vCPUs (AMD EPYC).", "relaxations with a learned potential, and not DFT (80 atoms): 12 s on one shared H100.", "checks of the proposed structures with the learned potential PET-MAD and D3(BJ) (85 atoms): 39 s on 8 vCPUs (AMD EPYC).", "rev-vdW-DF2 single point of a molecule in the DFT code, with a search for lower electronic states, 2 runs (5 to 6 atoms): 38 to 42 s each on 8 vCPUs (AMD EPYC 9755).", "RPBE single point of a molecule in the DFT code, with a search for lower electronic states, 2 runs (5 to 6 atoms): 20 to 25 s each on 8 vCPUs (AMD EPYC 9755).", "HSE06-D3(BJ) single point of a molecule in the DFT code, with a search for lower electronic states, 2 runs (5 to 6 atoms): 25 to 58 s each on 8 vCPUs (AMD EPYC 9755).", "rev-vdW-DF2 single point, with a search for lower electronic states (79 atoms): 54 s on 16 vCPUs (AMD EPYC).", "RPBE single point, with a search for lower electronic states (79 atoms): 59 s on 16 vCPUs (AMD EPYC).", "HSE06-D3(BJ) single point, with a search for lower electronic states (79 atoms): 21 s on one H200.", "rev-vdW-DF2 single points on 4 structures in the DFT code, with a search for lower electronic states (85 atoms): 503 s on 16 vCPUs (AMD EPYC).", "RPBE single points on 4 structures in the DFT code, with a search for lower electronic states (85 atoms): 307 s on 16 vCPUs (Intel Xeon).", "HSE06-D3(BJ) single points on 4 structures in the DFT code, with a search for lower electronic states (85 atoms): 1,202 s on 16 vCPUs (AMD EPYC).", "r²SCAN+rVV10 force constants by finite differences in the DFT code, 5 runs (79 to 85 atoms): 326 to 2,680 s each on 16 vCPUs (AMD EPYC, Intel Xeon, Intel Xeon Platinum 8488C).", "r²SCAN+rVV10 force constants by finite differences in the DFT code, 2 runs (5 to 6 atoms): 199 to 312 s each on 8 vCPUs (AMD EPYC 9755).", "single points of a molecule or a capped cluster in HSE06-D3(BJ), ωB97M-V, r²SCAN+rVV10, in a triple-zeta basis, in the DFT code, 5 runs (5 to 19 atoms): 7 to 34 s each on 8 vCPUs (AMD EPYC, Intel Xeon).", "CCSD(T) of a molecule or a capped cluster in a triple-zeta basis, with MP2 in a quadruple-zeta one, in the DFT code, 3 runs (5 to 14 atoms): 71 to 185 s each on 8 vCPUs (AMD EPYC, Intel Xeon).", "CCSD(T) of a molecule or a capped cluster in a triple-zeta basis, with MP2 in a quadruple-zeta one, in the DFT code (6 atoms): 16 s on 16 vCPUs (AMD EPYC).", "CCSD(T) of a molecule or a capped cluster in a triple-zeta basis, with MP2 in a quadruple-zeta one, in the DFT code (19 atoms): 160 s on 32 vCPUs (AMD EPYC)."]}